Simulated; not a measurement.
{"formula": "TlVHCl6", "space_group": "P1", "property": "refractive index and optical absorption", "method": {"name": "r²SCAN+U+rVV10 by independent particles, moved to HSE06's gap, without excitons, local fields, phonons or spin–orbit coupling", "program": "dft", "known_error": "We have no test on magnets, and in our tests on 54 other crystals with direct gaps over 1.2 eV, it missed the refractive index measured below the gap by 3% on average."}, "notes": ["HSE06 can hold up moments and open a false gap in a compound that is really a metal, as many with one d electron or a mixed valence are.", "The onsets share the error of HSE06's gap. In our tests on 44 magnetic insulators of 3d metals, HSE06 missed the measured gap, mostly an edge of absorption, by 0.7 eV on average, and was usually too wide.", "Coordinates of k are in the reciprocal axes of the conventional cell.", "The remaining notes are on the crystal's structure and ground state.", "In our tests on five chlorides and bromides, the gap in r²SCAN with a U was up to 1.5 eV too narrow.", "r²SCAN+U+rVV10 can choose the wrong magnetic order, or give one to a crystal that really has none.", "A U can give moments to a compound with one d electron that really has none, as it does the metal SrVO₃, and VO₂, whose ions really pair."], "caution": "Some of these results are doubtful; see the notes after them.", "values": {"refractive_index_at_long_wavelengths": 1.95, "electronic_permittivity": 3.79, "refractive_index_at_589_nm": 2.05, "refractive_index_at_589_nm_by_polarisation": {"at 31° from a": 2.01, "at 39° from c": 2.05, "at 28° from b": 2.09}, "birefringence_at_long_wavelengths": 0.057, "birefringence_at_589_nm": 0.078, "abbe_number": null, "onset_of_direct_absorption_at_1_per_μm_eV": 2.43, "onset_above_band_gap_eV": 0.08, "onset_of_direct_absorption_at_10_per_μm_eV": 3.57, "direct_absorption_at_589_nm_per_μm": 0, "efficiency_of_an_ideal_solar_cell_0.5_μm_thick_by_direct_absorption_percent": 10.0}, "structure": {"cell": {"a": 6.255, "b": 6.207, "c": 6.623, "alpha": 90.38, "beta": 77.26, "gamma": 66.63}, "sites": [["Tl", "1a", 0, 0, 0], ["V", "1a", 0.7654, 0.62, 0.6338], ["H", "1a", 0.2572, 0.3192, 0.2843], ["Cl", "1a", 0.0642, 0.46, 0.7872], ["Cl", "1a", 0.0442, 0.6789, 0.3581], ["Cl", "1a", 0.3619, 0.0865, 0.2509], ["Cl", "1a", 0.5156, 0.5583, 0.9131], ["Cl", "1a", 0.6707, 0.4348, 0.4137], ["Cl", "1a", 0.5884, 0.9996, 0.7139]], "relaxed_in": "r²SCAN+U+rVV10 (U = 1 eV on V)", "starting_structure": "a calculated one from the Alexandria database"}, "ground_state": {"method": "r²SCAN+U+rVV10", "program": "dft", "energy_above_hull_meV_per_atom": 66, "magnetic_order": "ferromagnetic", "kind_of_order_is_decided_in_this_method": false}, "notes_on_the_results": {"notes": ["Every transition is moved up by 1.26 eV, which makes the least direct gap 2.41 eV, as in HSE06. The band gap in HSE06 is 2.34 eV, and without phonons nothing is absorbed between the two.", "The transition across r²SCAN+U+rVV10's least direct gap, at the zone-boundary point k = (0.5, 0, 0), is weak: its Kane energy 2|p|²/m is 0.05 eV, as a mean over polarisations. No transition at that point up to 3.0 eV higher has a mean Kane energy of 1 eV.", "Some polarisation reaches 1 per μm at 2.41 eV, and at 2.55 eV all of them do, a spread of 0.14 eV. The first polarisation lies nearly perpendicular to the ac plane and the last at 18° from c, 90° apart.", "Up to 9 eV, the mean ε₂, smoothed by 0.1 eV, has peaks of 0.42 at 2.6 eV, 2.2 at 4.5 eV, 3.2 at 5.8 eV and 4.7 at 7.8 eV.", "The mean index rises by 0.1253 from 656 to 486 nm, for an Abbe number of 8.4, which doesn't count, since the crystal absorbs at or near those wavelengths.", "Sunlight (AM1.5G) offers 8.3 mA/cm² above the band gap of 2.34 eV, of which a film 500 nm thick on a mirror, with no reflection at its front, absorbs 5.3 by direct transitions. With only the radiative loss of a perfect absorber with that gap, a film's efficiency would be 10.0%. That is as uncertain as the absorption near the edge.", "The shift exceeds the gap that it corrects, so the strength of the absorption near the edge is uncertain. Where that absorption is strong, the index is uncertain too, even at long wavelengths. In a magnet one shift for all transitions is crude, and those within an ion's own shell, which colour many such crystals, are missing. If p, d or f levels of Tl form a band edge, spin–orbit coupling mixes them, which can brighten a weak or forbidden transition, though not one that parity forbids, and can shrink the spread between polarisations.", "The remaining notes are on the crystal's structure and ground state.", "The crystal's relaxation moved far from the starting structure.", "The crystal's strongest bonds, judged by their lengths, formed layers before its relaxation, and now form a three-dimensional network.", "The magnetic order is undecided, since the lowest states are too close to rank with confidence.", "The gap depends on the order: in r²SCAN+U+rVV10 and on the same k-points, another state, with opposed spins and no net moment, has a gap that is 0.15 eV wider."]}, "run_times": {"this_property": ["HSE06 single point with band energies (9 atoms, 36 k-points, bands at 6 k-points, spin-polarised): 56 s on 16 vCPUs (Intel Xeon).", "r²SCAN+U+rVV10 single point with independent-particle optics (9 atoms, 192 k-points, 82 bands, k·p interpolation between the k-points, spin-polarised): 95 s on 16 vCPUs (Intel Xeon).", "r²SCAN+U+rVV10 single point with independent-particle optics (9 atoms, 192 k-points, 1 k-point for the optics, 20 empty bands, spin-polarised): 59 s on 16 vCPUs (AMD EPYC).", "Together these used 56 vCPU-minutes."]}}